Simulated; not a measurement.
{"formula": "MgMn3F8", "space_group": "Pm-3m", "property": "effective masses", "method": {"name": "r²SCAN+U without spin–orbit coupling or phonons, as the bare bands' conductivity masses, averaged over each edge's carriers at 300 K", "program": "The DFT code and BoltzTraP2 26.3.1", "known_error": "We have no test on magnets or on bands as narrow as its holes', whose masses depend strongly on the functional and the U, and whose real carriers often hop as small polarons."}, "notes": ["The distance to the next band is the least at one k-point, among the states within 0.1 eV of the edge.", "The masses are averaged over magnetic domains.", "The moments are held in their order, which a real crystal may have lost at 300 K. Another order, even of nearly the same energy, can halve or double a heavy mass.", "These masses can depend strongly on the U, and with the same U two codes differed by a quarter in one of our tests. Real carriers in such a crystal may hop as small polarons, which are left out.", "The remaining notes are on the crystal's structure and ground state.", "In our tests on five chlorides and bromides, the gap in r²SCAN with a U was up to 1.5 eV too narrow. We have tested no fluoride, whose gap may be several eV too narrow.", "r²SCAN+U can choose the wrong magnetic order, or give one to a crystal that really has none."], "caution": "The crystal's structure or ground state is in some doubt; see the notes after the results.", "values": {"electron_mass_mₑ": 0.5, "electron_density_of_states_mass_mₑ": 0.5, "effective_density_of_conduction_states_at_300_K_per_cm3": 8.9e+18, "distance_to_the_next_conduction_band_of_its_spin_eV": 1.15, "hole_mass_mₑ": 10, "hole_density_of_states_mass_mₑ": 8.0, "effective_density_of_valence_states_at_300_K_per_cm3": 5.6e+20, "distance_to_the_next_valence_band_of_its_spin_eV": 0.04}, "structure": {"cell": {"a": 5.117}, "sites": [["Mg", "1a", 0, 0, 0], ["Mn", "3c", 0, 0.5, 0.5], ["F", "8g", 0.2451, 0.2451, 0.2451]], "relaxed_in": "r²SCAN+U (U = 1.7 eV on Mn)", "starting_structure": "a calculated one from the Alexandria database"}, "ground_state": {"method": "r²SCAN+U", "program": "dft", "energy_above_hull_meV_per_atom": 68, "magnetic_order": "antiferromagnetic", "kind_of_order_is_decided_in_this_method": false}, "notes_on_the_results": {"notes": ["The magnetic cell is twice as large as the crystal's primitive cell. That folds the bands, so the next band can be the same one, brought from another wavevector.", "The remaining notes are on the crystal's structure and ground state.", "The magnetic order is undecided, since the lowest states are too close to rank with confidence.", "The gap depends on the order: in r²SCAN+U and on the same k-points, another state, with a net moment of 5.0 μB per formula unit, has a gap that is 0.19 eV narrower."]}, "run_times": {"this_property": ["r²SCAN+U single point with band energies, 5 runs (24 atoms, 216 k-points, spin-polarised): from 22 s (bands at 30 k-points) to 1.8 min (bands at 320 k-points) on 16 vCPUs (AMD EPYC), summing to 4.3 min.", "BoltzTraP2, band interpolation and Boltzmann transport (24 atoms, 16 bands, 138 irreducible k-points): 6 s on 4 vCPUs (AMD EPYC).", "Together these used 69 vCPU-minutes."]}}